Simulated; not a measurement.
{"formula": "Ba2MnZrTe5", "space_group": "Cmc2_1", "property": "magnetic ground state among collinear orders", "method": {"name": "r²SCAN+rVV10", "program": "dft", "known_error": "On insulators without a U in our tests, it told rightly whether a magnet has a net moment or is an antiferromagnet in 124 of 135, missed measured ordered moments by 0.4 μB on average, and gave an order to 9 of 22 that really have none. Its competing phases and elements may have used any of our builds. Put on one zero, their energies agreed within 0.13 meV per atom in nine of ten, but about one magnetic run in fifty ended in another state."}, "notes": ["The moments are spins alone, and a site's is that within a sphere whose radius is about 0.4 of its atom's shortest bond.", "The values with spin–orbit coupling rest on a further run, with no atom moved and the spins started along c. All the others leave it out.", "The ground state's band edges weren't searched for again with spin–orbit coupling, so its gap with that may be too wide. The ground state's two gaps alone don't show whether spin–orbit coupling has inverted the bands.", "Without a U, the gap in r²SCAN+rVV10 of a compound with moments on an open d shell can be several times too narrow.", "With spin–orbit coupling a gap in r²SCAN+rVV10 is usually too narrow, unless the bands are inverted, so it needn't be nearer the real one than the gap without."], "caution": "Some of these results are doubtful; see the notes after them.", "values": {"magnetic_order": "antiferromagnetic", "kind_of_order_is_decided_in_this_method": true, "net_moment_μB_per_formula_unit": 0.0, "site_moments_μB": {"Mn": [4.23, -4.23]}, "with_spin_orbit": {"sizes_of_spin_moments_μB": {"Mn": 4.23}}, "without_it_on_the_same_k_points": {"sizes_of_spin_moments_μB": {"Mn": 4.23}}, "list_of_orders": [{"order": "the ground state's order (spins opposed in all of the Mn–Mn pairs at 4.46 Å, none at 7.43 Å and half at 10.19 Å)", "energy_meV_per_magnetic_atom": -22}, {"order": "spins opposed in all of the Mn–Mn pairs at 4.46 Å, half at 7.43 Å and half at 10.19 Å", "energy_meV_per_magnetic_atom": -22}, {"order": "spins opposed in all of the Mn–Mn pairs at 4.46 Å, all at 7.43 Å and half at 10.19 Å", "energy_meV_per_magnetic_atom": -21}, {"order": "spins opposed in none of the Mn–Mn pairs at 4.46 Å, none at 7.43 Å and all at 10.19 Å", "energy_meV_per_magnetic_atom": -1.3}, {"order": "parallel spins", "energy_meV_per_magnetic_atom": 0}]}, "structure": {"cell": {"a": 4.458, "b": 19.893, "c": 13.896}, "sites": [["Ba", "4a", 0, 0.1243, 0], ["Ba", "4a", 0, 0.1151, 0.3728], ["Mn", "4a", 0, 0.4334, 0.1228], ["Zr", "4a", 0, 0.2033, 0.704], ["Te", "4a", 0, 0.057, 0.7318], ["Te", "4a", 0, 0.3024, 0.0565], ["Te", "4a", 0, 0.2897, 0.3422], ["Te", "4a", 0, 0.3475, 0.6891], ["Te", "4a", 0, 0.4998, 0.9579]], "relaxed_in": "r²SCAN+rVV10", "starting_structure": "a calculated one from the Alexandria database"}, "ground_state": {"method": "r²SCAN+rVV10", "program": "dft", "energy_above_hull_meV_per_atom": 32}, "notes_on_the_results": {"notes": ["By their coarse meshes of k-points, the list's energies can be several meV off.", "The crystal's relaxation moved far from the starting structure.", "Spins are opposed in all of the Mn–Mn pairs at 4.46 Å. The spins form alternating (110) layers, 4.3 Å apart.", "This is the lowest state found from nine collinear starts. The list's distances and energies, per Mn, are from rougher runs with fewer k-points, on the structure relaxed from parallel spins. With the two compared states relaxed and with the full k-points, this state lies 23 meV per Mn below parallel spins. The list leaves out further states, from −1.0 up. In the list, the state at 0 is a metal."]}}